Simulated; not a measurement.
{"property": "binding energies and charge levels of a defect pair", "host": "zinc-blende GaAs", "formula": "GaAs", "space_group": "F-43m", "defect": "B on a site of Ga next to Si on a site of As", "symbol": "B_Ga–Si_As", "method": "The defects' values and the gaps are calculated by DFT, and not measured. The main ones are the hybrid HSE06's, with r²SCAN's beside them where those were obtained. The program is the DFT code, a plane-wave PAW code, at 420 eV, with one mean-value k-point in each supercell. In every functional the cell is held at r²SCAN's lattice, and the host's sites and the distances between them are r²SCAN's. At each charge r²SCAN relaxed many starts in the small cell (sites, bonds made or broken, spins and random moves), and the best of those in the main cell. HSE06 then relaxed the best few at the charges that might be stable, with further starts where a carrier might settle on one atom. In the main cell the lowest states' energies add r²SCAN's change from that k-point to a 2×2×2 mesh. Charged cells have Kumagai and Oba's correction (Phys. Rev. B 89, 195205), by our own code, with the static permittivity. Band edges are the perfect crystal's in the same functional, a hybrid's from a coarse mesh plus r²SCAN's change to a fine one, and they aren't shifted to the measured gap. As a check of the size, r²SCAN's lowest structures were relaxed again in the large cell. There is no spin–orbit coupling, dispersion term or vibrational energy. Each run's spin is collinear and fixed. Open shells with no net spin were tried only on dangling bonds in a covalent crystal, or where some moments had turned over by themselves. Holes on separate anions were mostly tried only with parallel spins, so their net spin is undecided.", "known_error": "Against 60 measured levels of pairs, most of them in Si and none a deep one in an oxide, this method's HSE06 missed by 0.09 eV on average and by at most 0.42, so close levels or spins may be in the wrong order, and 14 of the 60 came out metastable or at or beyond a band's edge. Against 18 measured binding energies HSE06 missed by 0.21 eV on average and by at most 0.74, nearly always binding too strongly. Other functionals' values weren't checked against measurements. Levels in wide-gap oxides and nitrides are probably less sure, since they move with the share of exact exchange. The large cell moved about 95% of r²SCAN's levels and bindings by 0.09 eV or less, though it tends to move a layered host's further. Searching 61 defects again, with three times the random moves, found a lower state in HSE06 for 5 of them, by 0.2 to 0.5 eV, and at 7 of 183 stable charges.", "definitions": "The two parts are nearest neighbours of their kinds of site, and an interstitial lies beside its partner or on an atom beside it. A binding energy is the separate parts' energy less the pair's, so it's positive where they attract. At a fixed charge the parts share it in the cheapest way that their counted states allow, which may leave a hole (h⁺) or an electron (e⁻) to the crystal. At a given Fermi level each has its own stable charge, and electrons come and go at that level. A neutral defect is the lowest of its neutral state and its charged ones with their carriers given to the crystal, at the band's edge or self-trapped. Each charge has the lowest sites, shape and spin that were found for it, so a level may join states on unlike sites. Levels are thermodynamic. Stable charges, structures and unlabelled values are HSE06's. A level at or just beyond an edge is of a localised state, and may lie inside the real gap, above all where HSE06's is too narrow. Another functional's values are for the same charges, from its own valence band, and may lie outside its own gap. They're left out where no such state was obtained in it, or its lowest isn't counted. A state isn't counted if a carrier has over 30% of its weight spread on the far half of the atoms, so shallow, hydrogen-like levels are missing, and such a donor or acceptor shows as charged across the gap. Nor is one in which the host breaks down at an extreme charge, by joining its anions with more holes than the parts bring or by further atoms leaving their sites, though most that have a milder charge's shape do count, as do most pairs with v_O at +2. Such states weren't searched in full. A state's energy is its cell's less the perfect cell's, with its electrons exchanged at the valence band's top and no reservoir for its atoms. Its nearest atoms are in Å from its middle. An atom's moment is the spin in its share of the cell, which can be a neighbour's dangling bond's. A small v is a vacancy.", "notes_with_values_in_HSE06_unless_they_name_another_method": ["Some of these results are doubtful; see the notes after them."], "band_gap_eV": {"HSE06": 1.35, "r2SCAN": 0.96}, "binding_energies": {"at_fixed_charge": [{"reaction": "B_Ga(0) + Si_As(-1) → B_Ga–Si_As(-1)", "binding_eV": {"HSE06": 0.28, "r2SCAN": 0.27, "r2SCAN_in_the_large_cell": 0.27}}], "by_fermi_level_in_HSE06": [{"fermi_level": "the valence band's top", "reaction": "B_Ga(0) + Si_As(-1) → B_Ga–Si_As(-1)", "binding_eV": {"HSE06": 0.28}}, {"fermi_level": "mid-gap", "reaction": "B_Ga(0) + Si_As(-1) → B_Ga–Si_As(-1)", "binding_eV": {"HSE06": 0.28}}, {"fermi_level": "the conduction band's bottom", "reaction": "B_Ga(0) + Si_As(-1) → B_Ga–Si_As(-1)", "binding_eV": {"HSE06": 0.28}}], "between_neutral_defects_in_HSE06": {"binding_eV": {"HSE06": 0.28}, "with_their_carriers_in_the_crystal": ["B_Ga–Si_As(-1)", "Si_As(-1)"]}, "further_apart_in_r2SCAN": {"charge": -1, "about": "Some pairings beyond nearest neighbours, on the nearest pair's kinds of site, each relaxed once at its spin, with no search. A negative energy means that it's bound more strongly.", "pairings": [{"sites_apart_Å": 4.7, "energy_above_the_nearest_pair_eV": {"r2SCAN": 0.28}}]}}, "stable_charges_in_HSE06": [-1], "charge_transition_levels": [], "parts_alone": {"B_Ga": {"stable_charges_in_HSE06": [0], "charge_transition_levels": []}, "Si_As": {"stable_charges_in_HSE06": [-1], "charge_transition_levels": []}}, "states": [{"method": "HSE06, with r²SCAN's change to the finer mesh in its energy", "charge": -1, "stable_for_fermi_levels_eV": [0.0, 1.35], "net_spin_μB": 0, "structure": "One B lies on a 4-fold site of Ga, with 1 Si at 2.08 Å and 3 As at 2.16 to 2.17 Å. One Si lies 0.35 Å from a 4-fold site of As, with 1 B at 2.08 Å and 3 Ga at 2.41 to 2.42 Å. Those two atoms are 2.08 Å apart.", "energy_eV": {"HSE06": 7851.698}, "of_which_Kumagai_Oba_correction_eV": 0.136, "nearest_atoms": ["B -0.60 0.60 0.61", "Si 0.60 -0.60 -0.61", "As 0.63 1.86 1.86", "As -1.86 -0.63 1.86", "As -1.86 1.86 -0.63", "Ga -0.57 -2.09 -2.09", "Ga 2.09 0.57 -2.09", "Ga 2.09 -2.09 0.56"]}], "search": {"charges_tried": [-3, -2, -1, 0, 1], "r2SCAN_relaxations_in_the_small_cell": 159, "r2SCAN_relaxations_in_the_main_cell": 6, "HSE06_relaxations": 1}, "host_crystal": {"lattice": "relaxed in r²SCAN", "primitive_cell_Å": ["2.8335 -2.8335 0.0000", "-2.8335 0.0000 -2.8333", "2.8335 2.8335 0.0000"], "atoms_Å": ["Ga 0.0000 0.0000 0.0000", "As 1.4167 -1.4167 -1.4167"], "static_permittivity_in_r2SCAN_xx_yy_zz": [13.6, 13.6, 13.6], "supercells": {"small": {"atoms": 64, "nearest_image_Å": 11.3}, "main": {"atoms": 216, "nearest_image_Å": 17.0, "matrix": [[3, 6, 3], [3, 0, 3], [3, 0, -3]], "k_point": [0.23, -0.23, -0.25]}, "large": {"atoms": 440, "nearest_image_Å": 23.7}}}, "notes_on_the_results": {"notes_with_values_in_HSE06_unless_they_name_another_method": ["B_Ga–Si_As(-1) is metastable: in r²SCAN the same atoms are 0.23 eV lower as another defect, which isn't counted and wasn't itself searched. There: One B lies on a 4-fold site of As, with 1 Si at 2.01 Å and 3 Ga at 2.12 Å. One Si lies 0.31 Å from a 4-fold site of Ga, with 1 B at 2.01 Å and 3 As at 2.45 Å. Those two atoms are 2.01 Å apart."]}, "run_times": ["search of many r²SCAN relaxations, four at a time, in the small cell, 8 runs (64 atoms): 625 to 1,689 s each on 16 vCPUs (AMD EPYC).", "r²SCAN relaxation, in the main cell: 72 s on 32 vCPUs (AMD EPYC).", "r²SCAN relaxation, in the main cell, 7 runs: 7 to 11 s each on one H100.", "HSE06 band edges, in the primitive cell (2 atoms): 15 s on 32 vCPUs (AMD EPYC).", "r²SCAN band edges, in the primitive cell, 2 runs (2 atoms): 6 to 25 s each on 32 vCPUs (AMD EPYC).", "HSE06 relaxation, in the main cell, 2 runs: 16 to 21 s each on one H100.", "r²SCAN single point, in the main cell on 2×2×2 k-points: 273 s on 32 vCPUs (AMD EPYC).", "r²SCAN single point, in the main cell on 2×2×2 k-points, 3 runs: 11 s each on one H100.", "r²SCAN single point, in the main cell: 5 s on one H100.", "r²SCAN relaxation, in the large cell, 2 runs: 14 to 18 s each on one H100."]}